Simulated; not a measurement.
{"formula": "LaMnIrSi2", "space_group": "I-4m2", "property": "surface energy and work function", "of": {"face": "(1 0 3)", "terminations": ["Ir, with Si at 0.31 Å beneath it as cut", "Mn, with Si at 0.30 Å beneath it as cut"]}, "method": {"name": "r²SCAN on a slab", "program": "dft", "known_error": "In our r²SCAN tests on four faces of Fe and Ni, work functions were 0.25 to 1.0 eV too low, and Fe's mean surface energy matched measurement; other magnets' are untested."}, "notes": ["The slab was started in the crystal's magnetic order, and no other was tried at the face.", "The surface stress is rough: in our test on one face of a metal, it went from 0.8 to 1.9 N/m with the mesh and the thickness.", "The moments are sizes, for each element's outermost atoms, however deep those lie. Each is within a sphere whose radius is about 0.4 of its atom's shortest bond, so a change in that bond at the face changes the value by that alone.", "The cut breaks 12.1 La–Si (3.16 to 3.17 Å), 9.0 La–Ir (3.33 to 3.35 Å), 9.0 La–Mn (3.34 to 3.35 Å), 6.0 Mn–Ir (2.89 Å), 3.0 Ir–Si (2.45 Å), 3.0 Mn–Si (2.45 Å) and 3.0 Si–Si (2.58 Å) bonds per nm², for the two new faces together.", "The slab's two sides differ, so its energy and stress are their means, and any pair of numbers is in the order of the terminations.", "The slab is bare and stoichiometric. A learned potential (PET-OMat) chose its cut and starting positions, from which r²SCAN relaxed it, with its middle held. A reconstruction may have been missed, and no other thickness was tried.", "The values leave out spin–orbit coupling.", "The remaining notes are on the crystal's structure and ground state.", "r²SCAN can give a metal moments that are too large, or that the real one lacks, and can choose the wrong order."], "values": {"mean_surface_energy_J_per_m2": 1.45, "work_function_eV": [4.05, 3.36], "mean_tensile_surface_stress_averaged_over_directions_N_per_m": 0.4, "outer_atoms_move_out_from_slab_middle_A": [{"Ir": -0.42}, {"Mn": -0.17}], "moment_within_spheres_of_topmost_atoms_μB": [{"Mn": 3.3}, {"Mn": 3.74}], "their_moment_within_spheres_in_the_crystal_μB": [{"Mn": 3.31}, {"Mn": 3.31}]}, "structure": {"cell": {"a": 4.09, "c": 10.578}, "sites": [["La", "2a", 0, 0, 0], ["Mn", "2c", 0, 0.5, 0.25], ["Ir", "2d", 0, 0.5, 0.75], ["Si", "4e", 0, 0, 0.3779]], "relaxed_in": "r²SCAN", "starting_structure": "a calculated one from the Open Quantum Materials Database", "slab": {"atoms": 20, "thickness_A": 10.7, "surface_cell": {"a": 4.09, "b": 8.35, "gamma": 104.2}}}, "ground_state": {"method": "r²SCAN", "program": "dft", "energy_above_hull_meV_per_atom": 0, "magnetic_order": "antiferromagnetic"}, "notes_on_the_results": {"notes": ["Another cut of this face gives 1.47 J/m², as the mean of its two sides."]}, "run_times": {"this_property": ["The learned potential PET-OMat, first guess at the structure, which DFT may not use (10 atoms): 7 s on 4 vCPUs (AMD EPYC).", "The learned potential PET-OMat, screening and relaxations of candidate slabs, 4 runs: from 35 s (at most 96 atoms, 1 face) to 2.9 min (at most 96 atoms, 12 faces) on 16 vCPUs (AMD EPYC), summing to 5.3 min.", "r²SCAN relaxation in a fixed cell, 5 runs (spin-polarised, cell with vacuum): from 50 s (20 atoms, 45 k-points, 4 steps) to 5.6 min (40 atoms, 25 k-points, 7 steps) on 16 vCPUs (Intel Xeon), summing to 13 min.", "r²SCAN single point, 10 runs (spin-polarised): from 25 s (20 atoms, 98 k-points, cell with vacuum) to 5.0 min (20 atoms, 637 k-points) on 16 vCPUs, summing to 29 min.", "Together these used 13 vCPU-hours.", "These runs were for 5 cuts of its faces together."]}}